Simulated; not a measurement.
{"formula": "TiTaMo", "space_group": "P3m1", "property": "Bader charges", "method": {"name": "r²SCAN, with Bader's analysis of the density", "program": "our DFT code", "known_error": "In our tests on over 100 crystals, our DFT code's and VASP's mean charges of an element differed by 0.01 e in the median, and by about 0.3 e at most, in perchlorates, where our DFT code's match a calculation with all the electrons."}, "notes": ["A Bader charge is not an oxidation state: in a salt it's usually smaller, and in an alloy it also counts how the atoms share the space.", "Our own script averages the atoms' charges, and gives any maximum of the density on a bond between two like atoms of a non-metal or metalloid to those atoms.", "Electrons between the atoms, as in an electride, count as an atom's unless the density has a maximum there.", "The values leave out spin–orbit coupling."], "caution": "The crystal's structure or ground state is in some doubt; see the notes after the results.", "structure": {"cell": {"a": 4.498, "c": 2.862}, "sites": [["Ti", "1a", 0, 0, 0], ["Ta", "1b", "1/3", "2/3", 0.4142], ["Mo", "1c", "2/3", "1/3", 0.701]], "relaxed_in": "r²SCAN", "starting_structure": "a calculated one from the Alexandria database"}, "values": {"mean_charges_e": {"Ti": 1.09, "Ta": -0.13, "Mo": -0.96}, "mean_basin_volumes_Å3": {"Ti": 10.9, "Ta": 18.9, "Mo": 20.4}}, "ground_state": {"method": "r²SCAN", "program": "our DFT code", "energy_above_hull_meV_per_atom": 40, "magnetic_order": "none"}, "notes_on_the_results": {"notes": ["The remaining notes are on the crystal's structure and ground state.", "Another structure of this formula, one from OQMD in space group C2/m, lies 34 meV per atom below the crystal."]}, "run_times": {"this_property": ["Our DFT code, r²SCAN single point with Bader charges (3 atoms, 4,608 k-points): 43 s on 4 vCPUs (Intel Xeon)."]}}